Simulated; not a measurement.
{"formula": "RbKZn2BiAs", "space_group": "P3m1", "property": "band gap", "method": {"name": "HSE06, without phonons or spin–orbit coupling, but for the values that name the coupling", "program": "dft", "known_error": "In our tests HSE06 closed several narrow gaps, of up to 0.3 eV, and an optical one of 0.75 eV. A zero can also be false where the real crystal has a lower symmetry."}, "caution": "The crystal's structure or ground state is in some doubt; see the notes after the results.", "structure": {"cell": {"a": 4.455, "c": 10.608}, "sites": [["Rb", "1a", 0, 0, 0], ["K", "1a", 0, 0, 0.4764], ["Zn", "1b", "1/3", "2/3", 0.2484], ["Zn", "1c", "2/3", "1/3", 0.7201], ["Bi", "1b", "1/3", "2/3", 0.7334], ["As", "1c", "2/3", "1/3", 0.2468]], "relaxed_in": "r²SCAN+rVV10", "starting_structure": "a calculated one from the Open Quantum Materials Database"}, "values": {"band_gap_eV": 0.0, "band_gap_with_spin_orbit_eV": 0.0}, "ground_state": {"method": "r²SCAN+rVV10", "program": "dft", "energy_above_hull_meV_per_atom": 58, "band_gap_eV": 0.0, "band_gap_with_spin_orbit_eV": 0.0, "magnetic_order": "none"}, "notes_on_the_results": {"notes": ["The bands touch, cross or nearly do, so any gap is under 0.05 eV.", "The band edges aren't followed once the gap has closed, so how far the bands overlap or have crossed is unknown.", "When HSE06 is made self-consistent with spin–orbit coupling, any gap is still under 0.05 eV.", "The remaining notes are on the crystal's structure and ground state.", "The ground state's bands, in r²SCAN+rVV10, touch or overlap only slightly, and that functional can close a real gap."]}, "run_times": {"this_property": ["HSE06 single point with band energies (6 atoms, 72 k-points, bands at 2 k-points): 26 s on 16 vCPUs (Intel Xeon).", "HSE06+SOC single point with band energies, 7 runs (6 atoms, 72 k-points): from 3.4 min (bands at 2 k-points) to 9.5 min (bands at 15 k-points) on 16 vCPUs (Intel Xeon), summing to 37 min.", "Together these used 10 vCPU-hours."]}}